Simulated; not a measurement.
{"formula": "Zr8Co2RhCu", "space_group": "C222", "property": "magnetic ground state among collinear orders", "method": {"name": "r²SCAN", "program": "dft", "known_error": "On metals of V to Ni other than oxides and halides in our tests, it told rightly whether a magnet has a net moment or is an antiferromagnet in 82 of 96, made strong magnets' net moments 14% too large on average, and gave moments to 13 of 22 that have no magnetic order. Its competing phases and elements may have used any of our builds. Put on one zero, their energies agreed within 0.13 meV per atom in nine of ten, but about one magnetic run in fifty ended in another state."}, "notes": ["The moments are spins alone, and a site's is that within a sphere whose radius is about 0.4 of its atom's shortest bond.", "A label such as Co1 counts that element's sites, in the structure's order.", "r²SCAN puts the magnetic metals Cr, Fe and Co too low in energy beside many of their compounds, so one that has been made can seem unstable, most of all where that element is among its competing phases.", "Plain r²SCAN's moments in the antiferromagnetic metals that we tested were about right where the measured ones are large, but 1 to 2 μB too high where those are about 2 μB or less. Plain r²SCAN also gives moments, small or large, to many metals that have no magnetic order."], "caution": "Some of these results are doubtful; see the notes after them.", "structure": {"cell": {"a": 5.478, "b": 9.153, "c": 9.084}, "sites": [["Zr", "4k", 0.25, 0.25, 0.0844], ["Zr", "4k", 0.25, 0.25, 0.4193], ["Zr", "8l", 0.2426, 0.0831, 0.7518], ["Co", "2a", 0, 0, 0], ["Co", "2d", 0, 0, 0.5], ["Rh", "2b", 0, 0.5, 0], ["Cu", "2c", 0.5, 0, 0.5]], "relaxed_in": "r²SCAN", "starting_structure": "a calculated one, made by putting other elements into a structure from the Materials Project or the Crystallography Open Database and relaxing it with the learned potential PET-OMat"}, "values": {"magnetic_order": "antiferromagnetic", "kind_of_order_is_decided_in_this_method": false, "net_moment_μB_per_formula_unit": 0.0, "site_moments_μB": {"Co1": [0.78, -0.78], "Co2": [1.11, -1.11]}, "list_of_orders": [{"order": "parallel spins", "energy_meV_per_magnetic_atom": 0}, {"order": "the ground state's order (spins opposed in all of the Co1–Co2 pairs at 4.52 Å and all of the Co1–Co1 pairs at 5.35 Å)", "energy_meV_per_magnetic_atom": 1.2}, {"order": "spins opposed in half of the Co1–Co2 pairs at 4.52 Å and none of the Co1–Co1 pairs at 5.35 Å", "energy_meV_per_magnetic_atom": 10.9}]}, "ground_state": {"method": "r²SCAN", "program": "dft", "energy_above_hull_meV_per_atom": 47}, "notes_on_the_results": {"notes": ["By their coarse meshes of k-points, the list's energies can be several meV off.", "The magnetic order is undecided, since the lowest states are too close to rank with confidence. One of them has a net moment of 1.3 μB per formula unit, and the values are for another. Spins are opposed in all of the Co1–Co2 pairs at 4.54 Å and in all of the Co1–Co1 pairs at 5.33 Å. The spins form alternating (011) layers, 3.2 Å apart.", "This is the lowest state found from 11 collinear starts. The list's distances and energies, per Co, are from rougher runs with fewer k-points, on the structure relaxed from parallel spins. With the two compared states relaxed and with the full k-points, this state lies 0.8 meV per Co below parallel spins. The list leaves out further states, from +13.6 up."]}}